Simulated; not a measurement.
{"formula": "C10H6Br4Cl2CuN2", "space_group": "C2/c", "property": "effective masses", "method": {"name": "r²SCAN+rVV10 without spin–orbit coupling or phonons, as the bare bands' conductivity masses, averaged over each edge's carriers at 300 K", "program": "The DFT code and BoltzTraP2 26.3.1"}, "notes": ["A carrier's mass is the harmonic mean over directions.", "The distance to the next band is the least at one k-point, among the states within 0.1 eV of the edge.", "The masses are averaged over magnetic domains.", "The moments are held in their order, which a real crystal may have lost at 300 K. Another order, even of nearly the same energy, can halve or double a heavy mass.", "Values are capped at 50 mₑ. A heavier mass is only rough, and the interpolation's noise can make it far too light.", "The remaining notes are on the crystal's structure and ground state.", "r²SCAN binds monovalent Cu in halides too weakly against divalent Cu and the metal, by 0.3 to 0.5 eV for each Cu atom in our tests against measurement. So it makes the real CuCl, CuBr and CuI unstable, and halides with less Cu too stable.", "Without a U, the gap in r²SCAN+rVV10 of a compound with moments on an open d shell can be several times too narrow.", "r²SCAN+rVV10 can choose the wrong magnetic order, or give one to a crystal that really has none."], "caution": "Some of these results are doubtful; see the notes after them.", "values": {"electron_mass_mₑ": 49, "electron_masses_by_direction_mₑ": {"along b": 23, "along a": "over 50", "along c": "over 50"}, "electron_density_of_states_mass_mₑ": 12, "effective_density_of_conduction_states_at_300_K_per_cm3": 1e+21, "distance_to_the_next_conduction_band_of_its_spin_eV": 0.01, "hole_mass_mₑ": 12, "hole_masses_by_direction_mₑ": {"along b": 7.9, "along a": 8.4, "along c": "over 50"}, "hole_density_of_states_mass_mₑ": 8.0, "effective_density_of_valence_states_at_300_K_per_cm3": 5.7e+20, "distance_to_the_next_valence_band_of_its_spin_eV": 0.0}, "structure": {"cell": {"a": 8.038, "b": 12.817, "c": 14.549, "beta": 91.77}, "sites": [["Cu", "4e", 0, 0.2101, 0.25], ["C", "8f", 0.0005, 0.2505, 0.5755], ["C", "8f", 0.0566, 0.3164, 0.0753], ["C", "8f", 0.0652, 0.3283, 0.9808], ["C", "8f", 0.0746, 0.1654, 0.5344], ["C", "8f", 0.0826, 0.1599, 0.4398], ["N", "8f", 0.0158, 0.2347, 0.3855], ["H", "8f", 0.0067, 0.257, 0.8507], ["H", "8f", 0.1241, 0.3961, 0.9519], ["H", "8f", 0.1422, 0.0959, 0.4052], ["Br", "8f", 0.1481, 0.4202, 0.1532], ["Br", "8f", 0.1595, 0.0553, 0.6081], ["Cl", "8f", 0.2407, 0.354, 0.7583]], "relaxed_in": "r²SCAN+rVV10", "starting_structure": "a measured one from the Crystallography Open Database"}, "ground_state": {"method": "r²SCAN+rVV10", "program": "dft", "energy_above_hull_meV_per_atom": 271, "magnetic_order": "antiferromagnetic"}, "notes_on_the_results": {"notes": ["Electrons: 23.3 mₑ along b, 58 along a and 950 along c, with a harmonic mean of 48.9. Their density-of-states mass, with all bands and valleys, is 11.8 mₑ. At the edge's own wavevector, the next band of its spin lies 0.02 eV higher. Among the states within 0.1 eV of the edge, that vertical distance falls to about 0.01 eV.", "Holes: 7.87 mₑ along b, 8.38 along a and 140 along c, with a harmonic mean of 11.8. Their density-of-states mass, with all bands and valleys, is 7.99 mₑ. At the edge's own wavevector, the next band of its spin lies 0.01 eV lower. Among the states within 0.1 eV of the edge, that vertical distance falls to zero.", "The gap of these bands, 1.37 eV, is well under HSE06's, 2.93, but HSE06 can overstate the gaps of such compounds, so either may be the nearer.", "The magnetic cell is twice as large as the crystal's primitive cell. That folds the bands, so the next band can be the same one, brought from another wavevector.", "The remaining notes are on the crystal's structure and ground state.", "The spins lie 7.6 Å or more apart and hardly couple, so they would be paramagnetic at all but the lowest temperatures."], "on_the_method": {"known_error": "We have no test on magnets or on crystals of molecules or on bands as narrow as its electrons' and holes', whose masses depend strongly on the functional, and whose real carriers often hop as small polarons."}}, "run_times": {"this_property": ["r²SCAN+rVV10 single point with band energies, 7 runs (100 atoms, 48 k-points, spin-polarised): from 2.4 min (bands at 61 k-points) to 7.8 min (bands at 160 k-points) on 16 vCPUs, summing to 37 min.", "BoltzTraP2, band interpolation and Boltzmann transport (100 atoms, 22 bands, 47 irreducible k-points): 3 s on 4 vCPUs (Intel Xeon).", "Together these used 9.8 vCPU-hours."]}}